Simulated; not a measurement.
{"formula": "SrAgGa3", "space_group": "I4mm", "property": "orbital make-up of the electronic states", "method": {"name": "r²SCAN, with Löwdin's projections of the states", "program": "our DFT code", "known_error": "In our tests on 61 crystals, our DFT code and VASP agreed within 0.05 eV on a centre and 1 point on a share nine times in ten, but another choice of orbitals often changes a share by 10 to 60% of itself, and typically moves a centre by 0.1 eV, or by 0.3 for an early metal's d and 0.7 for a metal's p."}, "notes": ["Our DFT code projects the states on free atoms' orbitals, made orthogonal by Löwdin's method, and our own script averages over energy, so counts and shares are approximate.", "A shell's centre is the mean energy of the middle 80% of its filled states, over all its element's atoms, and its marks are the means around their 10% and 90% points. Its count includes its share of the bonds, so a formally empty shell has one too.", "Energies are from the Fermi level, and states are counted down to −12 eV, or −17 for Ga 4s and Ga 4p. A shell may have gaps between its marks, so its centre is a mean and needn't be a level. Weight in a distant band can pull a mark far out, and the centre too.", "Densities of states are of both spins, and are converged to about 5%, except beside narrow peaks and in dips. Those at the Fermi level are averaged over about 0.1 eV, so beside a steep edge they take in its tail.", "The rest of the states lies in shells that aren't named, such as most elements' outer s, or in no orbital, as between the atoms. Most metals' empty p shells aren't projected on, so their neighbours' counts and shares take in part of that weight.", "The empty d shell of Sr is projected on for the shares, and not for the counts.", "The d shell of Sr is wide enough to take in part of the neighbours' states, so its weight at the Fermi level can be too high."], "values": {"filled_shells": {"Ag 4d": {"electrons_per_atom": 9.7, "centre_eV": -5.39, "lower_mark_eV": -6.2, "upper_mark_eV": -4.4}, "Ga 4s": {"electrons_per_atom": 1.2, "centre_eV": -6.17, "lower_mark_eV": -9.4, "upper_mark_eV": -1.8}, "Ga 4p": {"electrons_per_atom": 2.3, "centre_eV": -2.96, "lower_mark_eV": -7.5, "upper_mark_eV": -0.5}}, "states_at_the_fermi_level_per_eV_per_atom": 0.33, "mean_states_per_eV_per_atom_in_ranges_from_the_fermi_level": {"−1.5 to 0 eV": 0.44, "−0.3 to 0 eV": 0.35, "0 to 0.3 eV": 0.33, "0 to 1.5 eV": 0.28}, "shares_at_the_fermi_level_percent": {"Ga 4p": 58, "Sr 4d": 20, "Ga 4s": 12, "Ag 4d": 4, "the rest": 7}, "states_at_the_fermi_level_per_eV_per_atom_of_its_element": {"Sr 4d": 0.33, "Ag 4d": 0.061, "Ga 4s": 0.064, "Ga 4p": 0.32}}, "structure": {"cell": {"a": 4.343, "c": 11.306}, "sites": [["Sr", "2a", 0, 0, 0], ["Ag", "2a", 0, 0, 0.3821], ["Ga", "2a", 0, 0, 0.613], ["Ga", "4b", 0, 0.5, 0.2466]], "relaxed_in": "r²SCAN", "starting_structure": "a calculated one from the Alexandria database"}, "ground_state": {"method": "r²SCAN", "program": "our DFT code", "energy_above_hull_meV_per_atom": 21, "magnetic_order": "none"}, "notes_on_the_results": {"notes": ["Within 1.5 eV of the Fermi level the density of states, per eV and atom and averaged over about 0.1 eV, is highest (0.53) at −1.20 eV. It stays above half of that from −2.88 to +1.03 eV, which reaches beyond those 1.5 eV. Within 1.5 eV of the Fermi level it is lowest (0.16) at +1.35 eV.", "The remaining notes are on the crystal's structure and ground state.", "The crystal lies 21 meV per atom above another structure of this formula, one built by analogy with a form of SrCdGa₃, in space group I-4m2."]}, "run_times": {"this_property": ["Our DFT code, r²SCAN single point with density of states, 2 runs (5 atoms, 9×9×9 k-mesh, 16×16×16 k-mesh for the density of states): 89 to 94 s each on 4 vCPUs (Intel Xeon).", "Of these, the runs added for the analysis of the shells (methods run: r²SCAN) used 6.3 vCPU-minutes.", "Of these, the runs added for the analysis of the Fermi level (methods run: r²SCAN) used 5.9 vCPU-minutes.", "A calculation may also rest on runs that weren't added for it."]}}